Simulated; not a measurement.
{"formula": "Ba2Ag2Zn15", "space_group": "R-3m", "property": "orbital make-up of the electronic states", "method": {"name": "r²SCAN, with Löwdin's projections of the states", "program": "our DFT code", "known_error": "In our tests on 61 crystals, our DFT code and VASP agreed within 0.05 eV on a centre and 1 point on a share nine times in ten, but another choice of orbitals often changes a share by 10 to 60% of itself, and typically moves a centre by 0.1 eV, or by 0.3 for an early metal's d and 0.7 for a metal's p."}, "notes": ["Our DFT code projects the states on free atoms' orbitals, made orthogonal by Löwdin's method, and our own script averages over energy, so counts and shares are approximate.", "A shell's centre is the mean energy of the middle 80% of its filled states, over all its element's atoms, and its marks are the means around their 10% and 90% points. Its count includes its share of the bonds, so a formally empty shell has one too.", "In our tests against measurement (in arXiv:1505.05245 and arXiv:2007.11150), r²SCAN put the d states of Zn and Cd 1.6 to 3.2 eV too high.", "Energies are from the Fermi level, and states are counted down to −12 eV, or −17 for Ba 5p and Zn 3d. A shell may have gaps between its marks, so its centre is a mean and needn't be a level. Weight in a distant band can pull a mark far out, and the centre too.", "Densities of states are of both spins, and are converged to about 5%, except beside narrow peaks and in dips. Those at the Fermi level are averaged over about 0.1 eV, so beside a steep edge they take in its tail.", "The empty d shell of Ba is projected on for the shares, and not for the counts.", "The d shell of Ba is wide enough to take in part of the neighbours' states, so its weight at the Fermi level can be too high.", "These states are calculated without spin–orbit coupling, which would split Ba 5p."], "caution": "Some of these results are doubtful; see the notes after them.", "values": {"filled_shells": {"Ba 5p": {"electrons_per_atom": 6.0, "centre_eV": -13.21, "lower_mark_eV": -13.4, "upper_mark_eV": -12.4}, "Ag 4d": {"electrons_per_atom": 9.9, "centre_eV": -5.2, "lower_mark_eV": -6.4, "upper_mark_eV": -4.2}, "Zn 3d": {"electrons_per_atom": 10.0, "centre_eV": -7.53, "lower_mark_eV": -8.1, "upper_mark_eV": -7.0}}, "states_at_the_fermi_level_per_eV_per_atom": 0.39, "mean_states_per_eV_per_atom_in_ranges_from_the_fermi_level": {"−1.5 to 0 eV": 0.35, "−0.3 to 0 eV": 0.35, "0 to 0.3 eV": 0.35, "0 to 1.5 eV": 0.26}, "shares_at_the_fermi_level_percent": {"Ba 5d": 26, "Zn 3d": 2, "Ag 4d": 1, "the rest": 71}, "states_at_the_fermi_level_per_eV_per_atom_of_its_element": {"Ba 5d": 0.98, "Ag 4d": 0.042, "Zn 3d": 0.008}}, "structure": {"cell": {"a": 9.333, "c": 13.443}, "sites": [["Ba", "6c", 0, 0, 0.3448], ["Ag", "6c", 0, 0, 0.1051], ["Zn", "9d", 0.5, 0, 0.5], ["Zn", "18f", 0.2837, 0, 0], ["Zn", "18h", 0.165, 0.835, 0.1747]], "relaxed_in": "r²SCAN", "starting_structure": "a calculated one from the Alexandria database"}, "ground_state": {"method": "r²SCAN", "program": "our DFT code", "energy_above_hull_meV_per_atom": 72, "magnetic_order": "none"}, "notes_on_the_results": {"notes": ["Within 1.5 eV of the Fermi level the density of states, per eV and atom and averaged over about 0.1 eV, is highest (0.43) at −0.55 eV. Within 1.5 eV of the Fermi level it is lowest (0.21) at +0.95 eV.", "The rest of the states lies in shells that aren't named, such as most elements' outer s, or in no orbital, as between the atoms. At the Fermi level it is so large that the named shells are a poor description. Most metals' empty p shells aren't projected on, so their neighbours' counts and shares take in part of that weight."]}, "run_times": {"this_property": ["Our DFT code, r²SCAN single point with density of states, 2 runs (19 atoms, 5×5×5 k-mesh, 10×10×10 k-mesh for the density of states): 77 s each on 16 vCPUs (Intel Xeon).", "Of these, the runs added for the analysis of the shells (methods run: r²SCAN) used 21 vCPU-minutes.", "Of these, the runs added for the analysis of the Fermi level (methods run: r²SCAN) used 21 vCPU-minutes.", "A calculation may also rest on runs that weren't added for it."]}}